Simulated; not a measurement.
{"formula": "InSbF6", "space_group": "C2/m", "property": "relaxed structure and formation energy", "method": {"name": "r²SCAN", "program": "dft", "known_error": "On oxides and halides in our tests, it missed measured formation enthalpies by 0.07 eV per atom and volumes by 1% on average. Its competing phases and elements may have used one too. Put on one zero, their energies agreed within 0.13 meV per atom in nine of ten, but about one magnetic run in fifty ended in another state."}, "notes": ["The values with spin–orbit coupling rest on a further run, with no atom moved. All the others leave it out.", "The hull is built from a list of measured and predicted phases of these elements, in the same method. Most of those were relaxed by a learned potential and then loosely by DFT, which in a few left the potential's cell as it was.", "A label such as F1 counts that element's sites, in the structure's order.", "Our list of phases has no other structure of this formula, so none was compared.", "The gap of a halide in r²SCAN is typically 25 to 35% too narrow, by our tests."], "values": {"formation_energy_eV_per_atom": -2.546, "energy_above_hull_meV_per_atom": 97, "cohesive_energy_eV_per_atom": 3.82, "band_gap_eV": 3.43, "gap_is_direct": false, "least_direct_gap_eV": 3.98, "density_g_per_cm3": 4.06, "volume_Å3_per_atom": 17.94, "magnetic_order": "none", "formation_energy_with_spin_orbit_eV_per_atom": -2.537, "band_gap_with_spin_orbit_eV": 3.4, "least_direct_gap_with_spin_orbit_eV": 3.95, "dimensions_of_bonding": 3, "is_polar": false, "nearest_neighbours_Å": {"In–F": 2.08, "Sb–F": 2.19}, "neighbours": {"In": "6 F at 2.08 Å [InF₆ octahedron]", "Sb": "6 F (4 at 2.19 and 2 at 2.20 Å) [SbF₆ octahedron]", "F1": "1 In at 2.08 Å and 1 Sb at 2.20 Å (In–F–Sb 147°)", "F2": "1 In at 2.08 Å and 1 Sb at 2.19 Å (In–F–Sb 157°)"}, "lowest_mixture_of_other_formulas": [{"formula": "InF3", "space_group": "R-3c", "share_of_atoms": 0.5, "formation_energy_eV_per_atom": -2.804, "structure_is_from": "the Materials Project"}, {"formula": "SbF3", "space_group": "Ama2", "share_of_atoms": 0.5, "formation_energy_eV_per_atom": -2.482, "structure_is_from": "the Materials Project"}], "energy_above_that_mixture_meV_per_atom": 97}, "structure": {"cell": {"a": 10.027, "b": 6.043, "c": 5.787, "beta": 125.07}, "sites": [["In", "2a", 0, 0, 0], ["Sb", "2d", 0, 0.5, 0.5], ["F", "4i", 0.243, 0, 0.1372], ["F", "8j", 0.0526, 0.2437, 0.2955]], "relaxed_in": "r²SCAN", "before_relaxation": {"source": "a calculated one from the Alexandria database", "space_group": "C2/m", "cell": {"a": 9.262, "b": 6.219, "c": 5.603, "beta": 120.01}, "sites": [["In", "2a", 0, 0, 0], ["Sb", "2d", 0, 0.5, 0.5], ["F", "4i", 0.2543, 0, 0.1156], ["F", "8j", 0.0626, 0.2412, 0.3016]]}}, "notes_on_the_results": {"notes": ["DFT reaches this structure both by itself and after a learned potential has taken the relaxation's first steps. No distortion of lower symmetry was looked for, except any that an order of spins or orbitals brings, so the crystal may be unstable against one.", "Through its 6 F, In shares corners with 6 Sb. Through its 6 F, Sb shares corners with 6 In.", "The formation energy is relative to tetragonal In, rhombohedral Sb and F₂ molecules.", "No moments survive from a start with parallel spins.", "The band gap is indirect, from the zone-boundary point k = (0.5, 0.5, −0.5) to the zone-boundary point k = (1, 0, −0.5). The least direct gap lies at the zone-boundary point k = (0.5, 0.5, 0). Here k is in the reciprocal axes of the conventional cell."]}, "run_times": {"relaxation_and_ground_state": ["The learned potential PET-MAD, first guess at the structure, which DFT may not use (8 atoms): 12 s on 4 vCPUs (Intel Xeon).", "r²SCAN single point, 4 runs (8 atoms): from 6 s (48 k-points) to 10 s (288 k-points) on 4 vCPUs (AMD EPYC), summing to 33 s.", "r²SCAN relaxation, 3 runs (8 atoms): from 7 s (48 k-points, 2 steps) to 12 s (4×4×4 k-mesh, 6 steps) on 4 vCPUs (AMD EPYC), summing to 30 s.", "r²SCAN single point with band energies, 3 runs (8 atoms, 4×4×4 k-mesh): from 9 s (bands at 45 k-points) to 14 s (bands at 135 k-points) on 4 vCPUs (AMD EPYC), summing to 36 s.", "r²SCAN+SOC single point with band energies (8 atoms, 48 k-points, bands at 9 k-points): 10 s on 4 vCPUs (AMD EPYC).", "Together these used 8.1 vCPU-minutes."]}}